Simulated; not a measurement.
{"formula": "Cd4TeSeS2", "space_group": "I-42m", "property": "refractive index and optical absorption", "method": {"name": "r²SCAN+rVV10 by independent particles, moved to HSE06's gap, without excitons, local fields, phonons or spin–orbit coupling", "program": "dft", "known_error": "In our tests on 54 crystals with direct gaps over 1.2 eV, it missed the refractive index measured below the gap by 3% on average, while Abbe numbers were about a quarter too high, and absorption near the edge was often only half the measured."}, "notes": ["If p, d or f levels of Te form a band edge, spin–orbit coupling mixes them, which can shrink the spread between polarisations.", "The onsets share the error of HSE06's gap. In our tests on 150 semiconductors to which it gave 1 to 4 eV, HSE06 missed the measured gap by 0.3 eV on average, and was up to about 1 eV too narrow in ionic ones.", "The remaining notes are on the crystal's structure and ground state.", "Without spin–orbit coupling, a narrow gap in r²SCAN+rVV10 of a compound of Sb, Te, Hg or Tl can be too wide as well as too narrow.", "With spin–orbit coupling a gap in r²SCAN+rVV10 is usually too narrow, so it needn't be nearer the real one than the gap without."], "caution": "Some of these results are doubtful; see the notes after them.", "structure": {"cell": {"a": 6.087, "c": 12.115}, "sites": [["Cd", "8i", 0.2391, 0.2391, 0.3644], ["Te", "2a", 0, 0, 0], ["Se", "2b", 0, 0, 0.5], ["S", "4d", 0, 0.5, 0.25]], "relaxed_in": "r²SCAN+rVV10", "starting_structure": "a calculated one from the Alexandria database"}, "values": {"refractive_index_at_long_wavelengths": 2.47, "electronic_permittivity": 6.08, "refractive_index_at_589_nm": 2.67, "refractive_index_at_589_nm_by_polarisation": {"across c": 2.65, "along c": 2.71}, "birefringence_at_long_wavelengths": 0.007, "birefringence_at_589_nm": 0.054, "abbe_number": null, "onset_of_direct_absorption_at_1_per_μm_eV": 1.63, "onset_above_band_gap_eV": 0.04, "onset_of_direct_absorption_at_10_per_μm_eV": 3.13, "direct_absorption_at_589_nm_per_μm": 5.0, "efficiency_of_an_ideal_solar_cell_0.5_μm_thick_by_direct_absorption_percent": 28.7}, "ground_state": {"method": "r²SCAN+rVV10", "program": "dft", "energy_above_hull_meV_per_atom": 24, "magnetic_order": "none"}, "notes_on_the_results": {"notes": ["Every transition is moved up by 0.50 eV, which makes the least direct gap 1.59 eV, as in HSE06. That is also its band gap.", "The transition across r²SCAN+rVV10's least direct gap, at Γ, is allowed: its Kane energy 2|p|²/m is 5.3 eV, as a mean over polarisations (8.0 across c and 0.00 along c). That is summed over the 2 transitions within about 0.03 eV of the lowest. Another strong transition lies only 0.10 eV higher, and isn't counted.", "Some polarisation reaches 1 per μm at 1.61 eV, and at 1.71 eV all of them do, a spread of 0.09 eV. By axis, it is first reached at 1.61 eV across c and 1.71 eV along c.", "Up to 9 eV, the mean ε₂, smoothed, has peaks of 10 at 6.3 eV and 7.5 at 7.5 eV.", "Light of 589 nm lies above the direct gap, so the index there is the real part of a complex one, which we haven't tested and which can change fast with the wavelength. The mean index doesn't rise from 656 nm to 486, where it is 2.70 and 2.66, so it has no Abbe number.", "Sunlight (AM1.5G) offers 25.8 mA/cm² above the band gap of 1.59 eV, of which a film 500 nm thick on a mirror, with no reflection at its front, absorbs 24.1. With only the radiative loss of a perfect absorber with that gap, a film's efficiency would be 28.7%.", "Spin–orbit coupling, which is left out, narrows the least direct gap by 0.16 eV, and may move the onsets by as much. The absorption at 589 nm could then be much stronger."]}, "run_times": {"this_property": ["HSE06 single point (8 atoms, 75 k-points): 31 s on 16 vCPUs (AMD EPYC).", "r²SCAN+rVV10 single point with independent-particle optics, 2 runs (8 atoms, 75 k-points): 20 s (1 k-point for the optics, 13 empty bands) and 88 s (41 empty bands) on 4 vCPUs (AMD EPYC).", "Together these used 15 vCPU-minutes."]}}